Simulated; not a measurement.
{"formula": "Ga(IO3)3", "space_group": "P6_3", "property": "a calculation that gave no result", "of": {"calculation": "the study of a defect", "settings": {"put": "Yb", "on": "Ga", "light": true}}, "method": {"name": "the study of a defect, for the crystal as relaxed in r²SCAN", "program": "VASP 6.6.1"}, "notes": ["The remaining notes are on the crystal's structure and ground state.", "The gap in r²SCAN is typically 20 to 30% too narrow, by our tests."], "structure": {"cell": {"a": 9.128, "c": 5.308}, "sites": [["Ga", "2b", "1/3", "2/3", 0], ["I", "6c", 0.0226, 0.3364, 0.642], ["O", "6c", 0.0482, 0.2207, 0.8928], ["O", "6c", 0.127, 0.5498, 0.7894], ["O", "6c", 0.1915, 0.7128, 0.2283]], "relaxed_in": "r²SCAN", "starting_structure": "a measured one from the Crystallography Open Database"}, "ground_state": {"method": "r²SCAN", "program": "our DFT code", "energy_above_hull_meV_per_atom": 0, "magnetic_order": "none"}, "notes_on_the_results": {"notes": ["Its levels aren't settled, since at a charge of +1 and −1 a run didn't finish or didn't settle."]}, "run_times": {"this_calculation": ["Our DFT code, r²SCAN single point (26 atoms, 45 k-points): 16 s on 4 vCPUs (AMD EPYC).", "Our DFT code, HSE06 single point with band energies (26 atoms, 16 k-points, bands at 2 k-points): 63 s on 16 vCPUs (AMD EPYC).", "Our DFT code, r²SCAN single point with band energies (26 atoms, 96 k-points, bands at 4 k-points): 23 s on 4 vCPUs (AMD EPYC).", "Our DFT code, r²SCAN DFPT Γ-point phonons, permittivity and Born charges with their ground state (26 atoms, 45 k-points, further k-points of its own for the field's response): 76 s on 16 vCPUs (AMD EPYC)."]}}